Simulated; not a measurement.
{"formula": "YHf4Zn5", "space_group": "P4/mmm", "property": "relaxed structure and formation energy", "method": {"name": "r²SCAN", "program": "dft", "known_error": "On alloys and other crystals with few anions or none in our tests, it missed measured formation enthalpies by 0.05 eV per atom and volumes by 1.5% on average. Its competing phases and elements may have used any of our builds. Put on one zero, their energies agreed within 0.13 meV per atom in nine of ten, but about one magnetic run in fifty ended in another state."}, "notes": ["A learned potential took the relaxation's first steps, and DFT finished it. No distortion of lower symmetry was looked for, except any that an order of spins or orbitals brings, so the crystal may be unstable against one.", "The values with spin–orbit coupling rest on a further run, with no atom moved. All the others leave it out.", "The hull is built from a list of measured and predicted phases of these elements, in the same method. Most of those were relaxed by a learned potential and then loosely by DFT, which in a few left the potential's cell as it was.", "In our tests the cohesive energies of 22 transition metals missed by 0.4 eV per atom on average, and a compound carries its elements' errors in proportion.", "The states at the Fermi level are averaged over about 0.1 eV.", "A label such as Hf1 counts that element's sites, in the structure's order.", "The formation energy is relative to hcp Y (ferromagnetic in r²SCAN, unlike the real metal; the moments lower that metal by about 40 meV per Y atom), hcp Hf and hcp Zn.", "Our list of phases has no other structure of this formula, so none was compared."], "values": {"formation_energy_eV_per_atom": -0.248, "energy_above_hull_meV_per_atom": 47, "cohesive_energy_eV_per_atom": 3.94, "band_gap_eV": 0.0, "states_at_fermi_level_per_eV_per_atom": 0.37, "unenhanced_sommerfeld_coefficient_mJ_per_K2_per_mol_of_atoms": 0.87, "density_g_per_cm3": 10.15, "volume_Å3_per_atom": 18.49, "magnetic_order": "none", "formation_energy_with_spin_orbit_eV_per_atom": -0.249, "band_gap_with_spin_orbit_eV": 0.0, "states_at_fermi_level_with_spin_orbit_per_eV_per_atom": 0.37, "dimensions_of_bonding": 3, "is_polar": false, "nearest_neighbours_Å": {"Hf–Zn": 2.82, "Y–Zn": 3.06}, "neighbours": {"Y": "8 Zn at 3.06 Å, 4 Y at 3.33 Å and 2 Hf at 3.50 Å", "Hf1": "8 Zn (4 at 2.82 and 4 at 2.86 Å), 5 Hf (1 at 3.23 and 4 at 3.33 Å) and 1 Y at 3.50 Å", "Hf2": "8 Zn at 2.85 Å and 6 Hf (1 at 3.22, 1 at 3.23 and 4 at 3.33 Å)", "Zn1": "8 Hf at 2.85 Å and 6 Zn (2 at 3.22 and 4 at 3.33 Å)", "Zn2": "4 Hf at 2.82 Å, 4 Y at 3.06 Å and 5 Zn (1 at 3.17 and 4 at 3.33 Å)", "Zn3": "8 Hf (4 at 2.85 and 4 at 2.86 Å) and 6 Zn (1 at 3.17, 1 at 3.22 and 4 at 3.33 Å)"}, "lowest_mixture_of_other_formulas": [{"formula": "Hf2Zn", "space_group": "I4/mmm", "share_of_atoms": 0.375, "formation_energy_eV_per_atom": -0.202, "structure_is_from": "the Materials Project"}, {"formula": "Hf6Zn7", "space_group": "R-3m", "share_of_atoms": 0.325, "formation_energy_eV_per_atom": -0.256, "structure_is_from": "OQMD"}, {"formula": "YZn2", "space_group": "Imma", "share_of_atoms": 0.3, "formation_energy_eV_per_atom": -0.453, "structure_is_by_analogy": true}], "energy_above_that_mixture_meV_per_atom": 47}, "structure": {"cell": {"a": 3.329, "c": 16.686}, "sites": [["Y", "1a", 0, 0, 0], ["Hf", "2g", 0, 0, 0.2097], ["Hf", "2g", 0, 0, 0.4034], ["Zn", "1d", 0.5, 0.5, 0.5], ["Zn", "2h", 0.5, 0.5, 0.1168], ["Zn", "2h", 0.5, 0.5, 0.307]], "relaxed_in": "r²SCAN", "before_relaxation": {"source": "a calculated one from the Alexandria database", "space_group": "P4/mmm", "cell": {"a": 3.355, "c": 16.76}, "sites": [["Y", "1a", 0, 0, 0], ["Hf", "2g", 0, 0, 0.2094], ["Hf", "2g", 0, 0, 0.4032], ["Zn", "1d", 0.5, 0.5, 0.5], ["Zn", "2h", 0.5, 0.5, 0.1162], ["Zn", "2h", 0.5, 0.5, 0.3066]]}}, "notes_on_the_results": {"notes": ["No lower state came from starting with parallel or opposed spins."]}, "run_times": {"relaxation_and_ground_state": ["The learned potential PET-MAD, first guess at the structure, which DFT may not use (10 atoms): 8 s on 4 vCPUs (AMD EPYC).", "r²SCAN single point, 6 runs (10 atoms): from 11 s (256 k-points, light settings) to 21 s (50 k-points, spin-polarised) on 4 vCPUs (AMD EPYC), summing to 1.7 min.", "r²SCAN single point, 4 runs (20 atoms, 128 k-points, spin-polarised, light settings): 14 to 18 s each on 16 vCPUs (AMD EPYC), summing to 64 s.", "r²SCAN relaxation (10 atoms, 256 k-points, 5 steps): 9 s on 16 vCPUs (AMD EPYC).", "r²SCAN single point with band energies (10 atoms, 288 k-points, bands at 141 k-points): 13 s on 16 vCPUs (AMD EPYC).", "r²SCAN single point with density of states (10 atoms, 98 k-points, 784-point k-mesh for the density of states): 21 s on 4 vCPUs (AMD EPYC).", "r²SCAN+SOC single point with density of states (10 atoms, 98 k-points, 784-point k-mesh for the density of states): 26 s on 16 vCPUs (AMD EPYC).", "Together these used 39 vCPU-minutes."]}}